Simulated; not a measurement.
{"formula": "Ba2Pt6ZnGe", "space_group": "C2/m", "property": "Bader charges", "method": {"name": "r²SCAN, with Bader's analysis of the density", "program": "our DFT code", "known_error": "In our tests on over 100 crystals, our DFT code's and VASP's mean charges of an element differed by 0.01 e in the median, and by about 0.3 e at most, in perchlorates, where our DFT code's match a calculation with all the electrons."}, "notes": ["Sites are numbered by element in the order of the structure's list, and are given only where an element's atoms differ by 0.05 e or more.", "A Bader charge is not an oxidation state: in a salt it's usually smaller, and in an alloy it also counts how the atoms share the space.", "Our own script averages the atoms' charges, and gives any maximum of the density on a bond between two like atoms of a non-metal or metalloid to those atoms.", "Electrons between the atoms, as in an electride, count as an atom's unless the density has a maximum there.", "The values leave out spin–orbit coupling."], "values": {"mean_charges_e": {"Ba": 1.37, "Pt": -0.62, "Zn": 0.44, "Ge": 0.54}, "charges_of_unlike_sites_e": {"Pt1": -0.55, "Pt2": -0.66}, "mean_basin_volumes_Å3": {"Ba": 25.3, "Pt": 23.2, "Zn": 13.9, "Ge": 14.8}}, "structure": {"cell": {"a": 12.404, "b": 5.61, "c": 8.316, "beta": 130.87}, "sites": [["Ba", "4i", 0.2609, 0, 0.816], ["Pt", "4i", 0.248, 0, 0.3823], ["Pt", "8j", 0.0279, 0.2407, 0.2903], ["Zn", "2a", 0, 0, 0], ["Ge", "2d", 0, 0.5, 0.5]], "relaxed_in": "r²SCAN", "starting_structure": "a calculated one from the Alexandria database"}, "ground_state": {"method": "r²SCAN", "program": "our DFT code", "energy_above_hull_meV_per_atom": 63, "magnetic_order": "none"}, "run_times": {"this_property": ["Our DFT code, r²SCAN single point with Bader charges (10 atoms, 486 k-points): 29 s on 16 vCPUs (AMD EPYC)."]}}